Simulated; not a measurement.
{"formula": "Ba3InS4Cl", "space_group": "I4/mcm", "property": "relaxed structure and ground state", "method": {"name": "r²SCANh", "program": "dft", "in_general": "The crystal is relaxed with density functional theory in a plane-wave PAW code, using r²SCANh, a hybrid of r²SCAN with a tenth of exact exchange, with spin. DFT starts from a learned potential's guess (PET-MAD or PET-OMat) where that lies near the starting structure, and from the starting structure too where the guess goes far. A few collinear magnetic orders are tried wherever a moment survives, and the relaxation keeps the starting symmetry unless such an order lowers it. All this is at 0 K, for perfectly ordered crystals, without zero-point energy, spin–orbit coupling, a Hubbard U or long-range dispersion forces. Here r²SCAN relaxes each crystal first and searches its magnetic orders. r²SCANh then relaxes it again on a coarser k-mesh, and its energy is corrected to the usual mesh by the change that r²SCAN shows between the two. That leaves an error of about 2 meV per atom in an insulator, and up to 20 in a metal. Where both functionals give a crystal no moments and a gap of over 0.15 eV, and r²SCAN shows that the coarser mesh displaces its structure, that is corrected in the same way."}, "values": {"volume_Å3_per_atom": 28.38, "density_g_per_cm3": 4.49, "formation_energy_eV_per_atom": -2.145, "band_gap_eV": 3.94, "least_direct_gap_eV": 4.03, "magnetic_order": "none"}, "structure": {"cell": {"a": 8.402, "c": 14.472}, "sites": [["Ba", "4a", 0, 0, 0.25], ["Ba", "8h", 0.1545, 0.6545, 0], ["In", "4b", 0, 0.5, 0.25], ["S", "16l", 0.158, 0.658, 0.3575], ["Cl", "4c", 0, 0, 0]], "relaxed_in": "r²SCANh", "starting_structure": "a measured one from the Crystallography Open Database", "before_relaxation": {"space_group": "I4/mcm", "cell": {"a": 8.361, "c": 14.381}, "sites": [["Ba", "4a", 0, 0, 0.25], ["Ba", "8h", 0.1543, 0.6543, 0], ["In", "4b", 0, 0.5, 0.25], ["S", "16l", 0.1579, 0.6579, 0.3578], ["Cl", "4c", 0, 0, 0]]}}, "measured": ["Measured at an unlisted temperature: a = 8.361 Å and c = 14.381 Å (Pan et al., Journal of Solid State Chemistry, 2014; COD 1562238). The relaxed volume is 1.6% larger. In the measured cell, the relaxed fractional coordinates put every atom within 0.01 Å of its measured place."], "notes_on_the_results": {"notes": ["Relaxed Ba₃InS₄Cl: space group I4/mcm, 18 atoms in the primitive cell, 28.38 Å³ per atom, 4.49 g/cm³", "Neighbours: Ba1 has 8 S at 3.53 Å and 2 Cl at 3.62 Å. Ba2 has 6 S (2 at 3.04 and 4 at 3.34 Å) and 2 Cl at 3.18 Å. In has 4 S at 2.44 Å [InS₄ tetrahedron, angles 101 to 114°]. S has 1 In at 2.44 Å and 5 Ba (1 at 3.04, 2 at 3.34 and 2 at 3.53 Å). Cl has 6 Ba (4 at 3.18 and 2 at 3.62 Å). The shortest Ba–Ba distance is 3.67 Å.", "Formation energy: −2.145 eV per atom, from bcc Ba (space group Im-3m), tetragonal In (space group I4/mmm), orthorhombic S₈ (space group Fddd) and Cl₂ molecules.", "Magnetism: no moments.", "r²SCAN had relaxed the crystal to 28.46 Å³ per atom.", "Band gap (r²SCANh): 3.94 eV, indirect, from Γ to the zone-boundary point k = (0, 0, 1). The least direct gap is 4.03 eV, at the zone-boundary point k = (0, 0, 1). On this structure r²SCAN's gap is 3.32 eV, and its least direct gap is 3.40 eV. Here k is in the reciprocal axes of the conventional cell."]}, "run_times": {"this_calculation": ["r²SCAN single point, 4 runs (18 atoms): from 9 s to 20 s (both of those: 75 k-points) on 4 vCPUs (AMD EPYC), summing to 51 s.", "r²SCAN relaxation (18 atoms, 16 k-points, 4 steps): 9 s on 4 vCPUs (AMD EPYC).", "r²SCANh relaxation (18 atoms, 2×2×2 k-mesh, 4 steps): 21 s on 16 vCPUs (AMD EPYC).", "r²SCAN single point with band energies, 2 runs (18 atoms, 16 k-points): 11 s (bands at 38 k-points) and 13 s (bands at 26 k-points) on 16 vCPUs.", "r²SCAN single point with band energies (18 atoms, 16 k-points, bands at 6 k-points): 10 s on 4 vCPUs (AMD EPYC).", "r²SCANh single point with band energies (18 atoms, 16 k-points, bands at 4 k-points): 54 s on 16 vCPUs (Intel Xeon).", "Together these used 31 vCPU-minutes."]}}